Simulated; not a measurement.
{"formula": "Fe(TeO3)F", "space_group": "P2_1/c", "property": "surface energy and band edges", "of": {"face": "(0 1 1)", "termination": "F, with F at 0.09 Å and TeO at 0.38 Å beneath it as cut"}, "method": {"name": "r²SCAN+U (U = 2.5 eV on Fe) on a slab, with HSE06 for the band edges that are marked so", "program": "dft", "known_error": "Magnets with a gap are untested, and on ten faces of other crystals ionisation energies were on average 0.8 eV too low in r²SCAN and 0.4 eV off in HSE06, and up to 1.7 and 1.1 too low. No slab in those tests had a U."}, "notes": ["The slab was started in the crystal's magnetic order, and no other was tried at the face.", "The moments are sizes, for each element's outermost atoms, however deep those lie. Each is within a sphere whose radius is about 0.4 of its atom's shortest bond, so a change in that bond at the face changes the value by that alone.", "The cut breaks 5.8 Fe–F (1.99 Å) and 2.9 Fe–O (1.95 Å) bonds per nm², for the two new faces together.", "With a U, the d or f electrons at a face may have several states, and no other was sought.", "The slab is bare and stoichiometric. A learned potential (PET-OMat) chose its cut and starting positions, from which r²SCAN+U relaxed it, with its middle held. A reconstruction may have been missed.", "The values leave out spin–orbit coupling.", "The remaining notes are on the crystal's structure and ground state.", "In our tests on oxides, the gap in r²SCAN with a U missed measured ones by 0.5 eV on average, and was about as often too wide as too narrow.", "r²SCAN+U can choose the wrong magnetic order, or give one to a crystal that really has none."], "caution": "Some of these results are doubtful; see the notes after them.", "values": {"surface_energy_J_per_m2": 0.63, "ionisation_energy_eV": 8.11, "electron_affinity_eV": 5.44, "ionisation_energy_hse06_eV": 8.77, "electron_affinity_hse06_eV": 5.14, "gap_at_face_eV": 2.67, "tensile_surface_stress_averaged_over_directions_N_per_m": 0.1, "outer_atoms_move_out_from_slab_middle_A": {"F": 0.47}, "moment_within_spheres_of_topmost_atoms_μB": {"Fe": 3.72}, "their_moment_within_spheres_in_the_crystal_μB": {"Fe": 3.99}}, "structure": {"cell": {"a": 5.114, "b": 5.103, "c": 12.835, "beta": 105.42}, "sites": [["Fe", "4e", 0.1102, 0.2458, 0.072], ["Te", "4e", 0.3219, 0.1921, 0.832], ["O", "4e", 0.0762, 0.0787, 0.7031], ["O", "4e", 0.1221, 0.0651, 0.929], ["O", "4e", 0.4565, 0.11, 0.1569], ["F", "4e", 0.2372, 0.5627, 0.0099]], "relaxed_in": "r²SCAN+U (U = 2.5 eV on Fe)", "starting_structure": "a measured one from the Crystallography Open Database", "slab": {"atoms": 120, "thickness_A": 23.6, "surface_cell": {"a": 5.11, "b": 13.49, "gamma": 82.8}}}, "ground_state": {"method": "r²SCAN+U", "program": "dft", "energy_above_hull_meV_per_atom": 0, "magnetic_order": "antiferromagnetic"}, "notes_on_the_results": {"notes": ["Relaxing moves F atoms by up to 1.7 Å, so the values are of a face that has rearranged, and may no longer end as it was cut.", "Another cut of this face gives 0.63 J/m²."]}, "run_times": {"this_property": ["The learned potential PET-OMat, first guess at the structure, which DFT may not use (24 atoms): 11 s on 4 vCPUs (Intel Xeon).", "The learned potential PET-OMat, screening and relaxations of candidate slabs, 5 runs: from 52 s (at most 96 atoms, 1 face) to 9.4 min (at most 96 atoms, 12 faces) on 16 vCPUs (AMD EPYC), summing to 20 min.", "r²SCAN+U relaxation in a fixed cell, 10 runs (spin-polarised, cell with vacuum): from 49 s (24 atoms, 16 k-points, 6 steps) to 7.0 min (120 atoms, 8 k-points, 5 steps) on 16 vCPUs (Intel Xeon), summing to 38 min.", "r²SCAN+U single point, 17 runs (spin-polarised): from 18 s (24 atoms, 9 k-points, cell with vacuum) to 5.1 min (120 atoms, 8 k-points, cell with vacuum) on 16 vCPUs, summing to 24 min.", "r²SCAN+U single point (24 atoms, 32 k-points, spin-polarised): 73 s on 4 vCPUs (Intel Xeon).", "r²SCAN+U single point with band energies, 5 runs (spin-polarised, cell with vacuum): from 2.9 min (48 atoms, 16 k-points, bands at 38 k-points) to 17 min (120 atoms, 8 k-points, bands at 22 k-points) on 16 vCPUs (Intel Xeon), summing to 45 min.", "r²SCAN+U single point with band energies (24 atoms, 24 k-points, bands at 1 k-point, spin-polarised): 49 s on 4 vCPUs (Intel Xeon).", "HSE06 single point with band energies (24 atoms, 24 k-points, bands at 2 k-points, spin-polarised): 88 s on 16 vCPUs (AMD EPYC).", "HSE06 single point, 5 runs (spin-polarised, cell with vacuum): from 83 s (24 atoms, 9 k-points) to 6.7 min (72 atoms, 3 k-points) on 16 vCPUs (Intel Xeon), summing to 18 min.", "Together these used 39 vCPU-hours.", "These runs were for 5 cuts of its faces together."]}}